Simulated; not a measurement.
{"formula": "MgMnO2", "space_group": "P2_1/m", "property": "electric field gradients and quadrupole couplings", "method": {"name": "r²SCAN+U (U = 1.7 eV on Mn)", "program": "dft", "known_error": "In our tests on 74 crystals, none a known magnet or with a U, 83 quadrupole couplings lay typically 10% from the measured ones, but small ones can be far off, and in four salts with nearly degenerate d orbitals Fe's Mössbauer splittings were mostly 1.6 to 3 times too large."}, "notes": ["The gradients are for atoms at rest. Vzz is the tensor's principal value of largest size. A coupling is the size of eQVzz/h, for the isotope's tabulated quadrupole moment Q (Stone, IAEA, INDC(NDS)-0833, 2021). A site's number counts its element's sites in the structure's order.", "The gradients are those of the magnetic state, whose order, uneven filling of the orbitals or slight distortion can give a site a gradient or an asymmetry that the structure's symmetry forbids. Where it makes a site's atoms differ, the largest is given. An NQR line leaves out the hyperfine field of that order, which would split it.", "The remaining notes are on the crystal's structure and ground state.", "A non-collinear magnetic order, of which none was calculated, may be lower.", "In our tests on oxides of divalent Mn or Ni, the gap in r²SCAN with a U was mostly too narrow, by up to 1.8 eV.", "r²SCAN+U can choose the wrong magnetic order, or give one to a crystal that really has none."], "caution": "Some of these results are doubtful; see the notes after them.", "structure": {"cell": {"a": 7.499, "b": 3.045, "c": 7.55, "beta": 109.65}, "sites": [["Mg", "2e", 0.0622, 0.25, 0.1827], ["Mg", "2e", 0.3106, 0.25, 0.9401], ["Mn", "2e", 0.5604, 0.25, 0.6908], ["Mn", "2e", 0.8156, 0.25, 0.4352], ["O", "2e", 0.0617, 0.25, 0.7018], ["O", "2e", 0.3053, 0.25, 0.4302], ["O", "2e", 0.5647, 0.25, 0.1749], ["O", "2e", 0.8171, 0.25, 0.9419]], "relaxed_in": "r²SCAN+U (U = 1.7 eV on Mn)", "starting_structure": "a calculated one from the Materials Project"}, "values": {"sites": {"Mg1": {"Vzz_1e21_V_per_m2": 0.165, "asymmetry": 0.31, "isotope": "25Mg", "quadrupole_coupling_size_MHz": 0.795, "highest_NQR_line_MHz": 0.234}, "Mg2": {"Vzz_1e21_V_per_m2": 0.32, "asymmetry": 0.73, "isotope": "25Mg", "quadrupole_coupling_size_MHz": 1.56, "highest_NQR_line_MHz": 0.43}, "Mn1": {"Vzz_1e21_V_per_m2": -0.85, "asymmetry": 0.27, "Vzz_axis": "at 57° to its shortest bond (to O)", "isotope": "55Mn", "quadrupole_coupling_size_MHz": 6.79, "highest_NQR_line_MHz": 2.01}, "Mn2": {"Vzz_1e21_V_per_m2": -1.46, "asymmetry": 0.64, "Vzz_axis": "at 57° to its shortest bond (to O)", "isotope": "55Mn", "quadrupole_coupling_size_MHz": 11.7, "highest_NQR_line_MHz": 3.28}, "O1": {"Vzz_1e21_V_per_m2": 0.61, "asymmetry": 0.33, "isotope": "17O", "quadrupole_coupling_size_MHz": 0.38, "highest_NQR_line_MHz": 0.112}, "O2": {"Vzz_1e21_V_per_m2": 0.98, "asymmetry": 0.5, "isotope": "17O", "quadrupole_coupling_size_MHz": 0.609, "highest_NQR_line_MHz": 0.175}, "O3": {"Vzz_1e21_V_per_m2": -0.25, "asymmetry": 0.9, "isotope": "17O", "quadrupole_coupling_size_MHz": 0.154, "highest_NQR_line_MHz": 0.041}, "O4": {"Vzz_1e21_V_per_m2": -0.67, "asymmetry": 0.82, "isotope": "17O", "quadrupole_coupling_size_MHz": 0.415, "highest_NQR_line_MHz": 0.113}}}, "ground_state": {"method": "r²SCAN+U", "program": "dft", "energy_above_hull_meV_per_atom": 19, "magnetic_order": "antiferromagnetic"}, "notes_on_the_results": {"notes": ["By Löwdin's projections, Mn1's d orbitals hold 5.29 electrons, and dxy + dx²−y² − (dxz + dyz)/2 − dz² is −0.01, with z along the axis of Vzz; Mn2's d orbitals hold 5.29 electrons, and dxy + dx²−y² − (dxz + dyz)/2 − dz² is −0.01, with z along the axis of Vzz. These counts move charge from anions to cations, so they compare only between sites with like neighbours, and to about 0.03 electron. A positive imbalance makes Vzz more positive, but uneven p orbitals, which aren't counted, often outweigh it.", "Where the asymmetry is near 1, Vzz's sign and axis say little.", "The remaining notes are on the crystal's structure and ground state.", "In its magnetic order, a distortion shifts atoms by up to 0.03 Å, which is averaged out in the structure that is given."]}, "run_times": {"this_property": ["r²SCAN+U single point with electric field gradients (32 atoms, 120 k-points, spin-polarised): 1.8 min on 16 vCPUs (Intel Xeon).", "r²SCAN+U single point (32 atoms, 120 k-points, spin-polarised): 46 s on 16 vCPUs (AMD EPYC).", "Together these used 42 vCPU-minutes."]}}